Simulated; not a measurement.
{"material": "amorphous Hf₇₁Zr₁₅Nb₁₄ oxide", "family": "amorphous high-κ oxides", "design": {"base": "Hf", "second": "Zr", "second_percent": 15, "third": "Nb", "third_percent": 14, "fourth": null, "fourth_percent": 0, "nitrogen": 0}, "nominal_atomic_percent": {"Hf": 23.13, "Nb": 4.56, "O": 67.43, "Zr": 4.89}, "method": "One cell of this glass, which learned potentials quenched from the melt and DFT then relaxed. One cell's values scatter about the glass's. Springs kept the hot anions from pairing. So fast a quench leaves more disorder than a real glass has, and the composition may really crystallise or unmix. VASP then calculated the cells in r²SCAN+rVV10 at one k-point, without spin. A cell counts as relaxed if no force is over 0.15 eV/Å. A learned potential proposes how the ions follow a strain or a field, and directions in which it slides are pinned. That can leave one cell's modulus a fifth too high. The moduli are Voigt's averages, an upper bound. Neighbours are counted within 1.32 times the cation's usual distance to its three nearest anions, and their means are over the cations. The mean bond length averages each kind of bond's median. The formation energy is from the elements' crystals and molecules, whose runs had their own cutoff and k-meshes, with no correction. The electrons' responses are plain r²SCAN's. The spectrum is of independent electrons on a finer mesh, with the empty bands raised by HSE06's shift. Tauc's line is fitted where α is 30,000 to 200,000 per cm, and no gap is given where it ends well below the cells' lowest transitions. The index is at 633 nm, from ε∞ in a finite field, with that spectrum's dispersion.", "check_against_measurements": {"summary": "Against measurements on dense films and bulk glasses of oxides and oxynitrides, this method's mean error, and its root-mean-square error in a change, were: density 1% low and 5% (45 cases); Young's modulus 18% low and 21% (29 cases); index 1% high and 3% (34 cases); dielectric constant κ 3% low and 37% (76 cases); Tauc gap 13% low and 23% (31 cases, and 1 with no value). Over amorphous materials of all sorts, they were 1% high and 2% for 50 bond lengths, and 1% high and 13% for 53 coordination numbers. No formation energy or thermal conductivity was compared.", "properties": {"density": {"bar": "met", "least_change_taken_as_resolved": "12%"}, "Young's modulus": {"bar": "missed, with an error in a change of 21% (23% among films), against a bar of 11% and 64% for predicting no change", "least_change_taken_as_resolved": "26%"}, "refractive index": {"bar": "missed, with an error in a change of 4.1% among films, against a bar of 3.5% and 19% for predicting no change", "least_change_taken_as_resolved": "7%"}, "dielectric constant κ": {"bar": "missed, with an error in a change of 37% (45% among films), against a bar of 15% and 90% for predicting no change", "least_change_taken_as_resolved": "57%"}, "Tauc gap": {"bar": "missed, with an error in a change of 23%, against a bar of 9% and 39% for predicting no change", "least_change_taken_as_resolved": "26%"}, "mean bond length": {"bar": "missed, with an error in a change of 2.7% among films, against a bar of 2% and 22% for predicting no change", "least_change_taken_as_resolved": "4%"}, "mean coordination number": {"bar": "missed, with an error in a change of 13% (15% among films), against a bar of 10% and 69% for predicting no change", "least_change_taken_as_resolved": "17%"}}}, "atoms_in_the_cell": {"Hf": 23, "Nb": 4, "O": 66, "Zr": 5}, "density_g_per_cm3": 7.935, "youngs_modulus_gpa": 128.786, "mean_coordination": 6.281, "mean_bond_length_angstrom": 2.087, "formation_energy_ev_per_atom": -3.591, "static_dielectric_constant": 19.226, "refractive_index": 2.107, "tauc_gap_ev": 4.909, "bulk_modulus_gpa": 95.538, "shear_modulus_gpa": 50.491, "electronic_dielectric_constant": 4.293, "hse06_gap_between_levels_at_gamma_ev": 4.664, "failures": [], "structure_from_the_learned_potential": {"cubic_cell_side_angstrom": 10.791, "positions_angstrom": {"Hf": [[1.775, 8.711, 8.107], [2.068, 7.294, 3.096], [10.344, 10.272, 3.774], [6.718, 0.581, 7.605], [7.34, 9.626, 4.906], [4.25, 3.417, 6.292], [8.985, 9.011, 8.572], [7.301, 2.714, 1.72], [10.024, 4.456, 3.78], [1.87, 1.798, 4.407], [7.992, 10.109, 1.387], [3.833, 9.645, 5.346], [7.266, 5.791, 5.304], [5.289, 8.42, 2.286], [7.497, 2.438, 4.834], [2.743, 1.049, 8.11], [4.482, 1.426, 2.626], [7.557, 6.412, 1.791], [10.11, 0.843, 7.181], [4.662, 10.612, 10.316], [6.027, 8.319, 7.536], [3.537, 6.595, 6.507], [6.672, 5.719, 9.154]], "Nb": [[4.535, 2.931, 10.209], [9.27, 4.475, 7.393], [1.745, 0.817, 0.982], [10.687, 8.477, 0.463]], "O": [[4.015, 8.48, 7.105], [3.256, 4.218, 10.728], [8.607, 0.282, 8.495], [3.413, 0.432, 4.114], [8.724, 2.849, 3.17], [2.818, 5.355, 2.696], [5.595, 10.279, 6.235], [0.241, 4.824, 7.903], [7.712, 9.397, 6.972], [10.56, 4.6, 1.86], [2.408, 10.297, 6.713], [0.957, 10.083, 0.204], [9.272, 6.866, 0.65], [8.056, 1.202, 0.796], [8.043, 4.468, 1.044], [7.445, 8.332, 2.423], [0.976, 3.425, 3.783], [6.007, 3.83, 9.641], [7.263, 4.933, 7.13], [8.058, 0.754, 5.867], [3.545, 3.196, 8.418], [7.639, 7.459, 8.576], [0.938, 8.776, 4.035], [6.371, 1.62, 3.318], [8.961, 3.845, 5.451], [5.056, 1.245, 8.798], [6.03, 9.786, 8.93], [2.735, 2.045, 6.284], [8.337, 10.695, 3.392], [0.842, 1.276, 8.325], [3.007, 1.413, 10.229], [3.428, 8.087, 1.93], [6.019, 2.327, 6.441], [0.974, 7.325, 1.371], [3.565, 10.766, 1.429], [9.242, 6.26, 6.233], [9.939, 9.431, 1.958], [8.868, 9.294, 10.543], [8.487, 5.893, 3.603], [0.761, 2.331, 0.601], [0.933, 4.92, 10.468], [1.008, 0.587, 2.799], [0.14, 0.912, 5.247], [8.624, 4.911, 9.203], [3.063, 9.917, 9.181], [0.079, 8.084, 9.34], [9.262, 8.883, 4.893], [4.813, 5.325, 5.461], [5.291, 3.556, 1.834], [5.211, 6.434, 7.947], [6.382, 6.532, 0.163], [10.599, 9.522, 7.345], [5.466, 9.601, 3.839], [3.936, 3.005, 4.295], [6.556, 4.158, 4.243], [9.284, 2.651, 7.618], [0.484, 6.141, 4.145], [5.974, 9.709, 0.866], [1.546, 7.496, 6.499], [2.583, 6.77, 8.623], [3.454, 7.701, 4.671], [5.74, 6.452, 2.862], [6.574, 7.674, 5.545], [2.706, 4.801, 6.764], [5.374, 1.543, 0.581], [2.772, 2.361, 2.134]], "Zr": [[4.696, 4.749, 3.33], [10.641, 7.495, 5.459], [1.692, 4.023, 1.483], [9.786, 5.077, 0.049], [2.126, 4.869, 8.789]]}}, "structure_relaxed_by_dft": {"cubic_cell_side_angstrom": 10.782, "positions_angstrom": {"Hf": [[1.788, 8.707, 8.094], [2.068, 7.29, 3.104], [10.328, 10.278, 3.763], [6.708, 0.574, 7.588], [7.325, 9.613, 4.885], [4.246, 3.411, 6.291], [8.976, 8.998, 8.549], [7.296, 2.712, 1.716], [10.023, 4.472, 3.78], [1.878, 1.798, 4.383], [7.978, 10.104, 1.379], [3.839, 9.627, 5.326], [7.242, 5.768, 5.281], [5.305, 8.359, 2.259], [7.501, 2.428, 4.823], [2.74, 1.053, 8.093], [4.482, 1.4, 2.628], [7.595, 6.396, 1.783], [10.102, 0.825, 7.152], [4.664, 10.588, 10.302], [6.022, 8.304, 7.515], [3.529, 6.584, 6.509], [6.644, 5.742, 9.185]], "Nb": [[4.543, 2.913, 10.219], [9.23, 4.488, 7.396], [1.747, 0.817, 0.964], [10.653, 8.478, 0.455]], "O": [[4.011, 8.472, 7.086], [3.248, 4.184, 10.732], [8.605, 0.268, 8.475], [3.4, 0.419, 4.109], [8.718, 2.853, 3.168], [2.815, 5.359, 2.711], [5.595, 10.261, 6.216], [0.202, 4.806, 8.027], [7.7, 9.384, 6.962], [10.519, 4.587, 1.85], [2.417, 10.291, 6.694], [0.953, 10.09, 0.187], [9.28, 6.837, 0.606], [8.058, 1.203, 0.783], [8.029, 4.467, 1.031], [7.462, 8.325, 2.414], [0.986, 3.443, 3.769], [6.0, 3.844, 9.657], [7.237, 4.953, 7.133], [8.062, 0.742, 5.859], [3.556, 3.175, 8.41], [7.63, 7.447, 8.579], [0.942, 8.79, 4.05], [6.37, 1.613, 3.312], [8.904, 3.895, 5.434], [5.08, 1.244, 8.81], [6.021, 9.769, 8.912], [2.721, 2.051, 6.271], [8.319, 10.702, 3.387], [0.837, 1.24, 8.322], [3.026, 1.4, 10.216], [3.444, 8.023, 1.901], [6.013, 2.312, 6.437], [0.944, 7.368, 1.413], [3.546, 10.744, 1.42], [9.252, 6.253, 6.248], [9.933, 9.467, 1.94], [8.838, 9.27, 10.524], [8.488, 5.896, 3.601], [0.79, 2.362, 0.566], [0.99, 5.042, 10.544], [0.99, 0.598, 2.777], [0.143, 0.925, 5.229], [8.557, 4.879, 9.204], [3.069, 9.912, 9.158], [0.098, 8.11, 9.322], [9.236, 8.877, 4.864], [4.807, 5.307, 5.459], [5.29, 3.548, 1.827], [5.187, 6.426, 7.964], [6.336, 6.58, 0.206], [10.573, 9.484, 7.271], [5.45, 9.571, 3.813], [3.949, 2.99, 4.292], [6.541, 4.133, 4.231], [9.288, 2.647, 7.543], [0.481, 6.154, 4.148], [5.968, 9.705, 0.872], [1.559, 7.483, 6.494], [2.583, 6.78, 8.625], [3.452, 7.684, 4.665], [5.788, 6.417, 2.901], [6.563, 7.66, 5.54], [2.699, 4.791, 6.791], [5.374, 1.526, 0.597], [2.765, 2.339, 2.167]], "Zr": [[4.686, 4.742, 3.331], [10.629, 7.53, 5.47], [1.679, 4.02, 1.522], [9.809, 5.039, 10.779], [2.134, 4.876, 8.834]]}}, "run_times": ["melt and quench on the learned potential PET-MAD-S 1.6 (with VASP's single points, to correct its pressure), 6 runs (98 to 102 atoms): 8,317 to 11,245 s each on 4 vCPUs (AMD EPYC).", "r²SCAN+rVV10 relaxation in VASP, 6 runs (98 to 102 atoms): 352 to 1,061 s each on 16 vCPUs (AMD EPYC, Intel Xeon).", "r²SCAN response to a field in VASP, 4 runs (98 to 102 atoms): 1,779 to 2,321 s each on 16 vCPUs (AMD EPYC, Intel Xeon).", "r²SCAN+rVV10 force constants in VASP, 4 runs (98 to 102 atoms): 616 to 1,087 s each on 16 vCPUs (AMD EPYC, Intel Xeon).", "r²SCAN+rVV10 elastic constants in VASP, 6 runs (98 to 102 atoms): 953 to 2,432 s each on 16 vCPUs (AMD EPYC, Intel Xeon).", "HSE06 levels in VASP, 4 runs (98 to 102 atoms): 232 to 462 s each on 16 vCPUs (AMD EPYC, Intel Xeon).", "r²SCAN optical spectrum in VASP, 4 runs (98 to 102 atoms): 616 to 995 s each on 16 vCPUs (Intel Xeon)."]}